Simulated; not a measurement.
{"formula": "La5PdGa2", "space_group": "Pbam", "property": "electric field gradients and quadrupole couplings", "method": {"name": "r²SCAN", "program": "our DFT code", "known_error": "In our tests on 74 crystals, 83 quadrupole couplings of various elements lay typically 10% from the measured ones, and within 25% four times in five, though small ones can be far off."}, "notes": ["The gradients are for atoms at rest. Vzz is the tensor's principal value of largest size. A coupling is the size of eQVzz/h, for the isotope's tabulated quadrupole moment Q (Stone, IAEA, INDC(NDS)-0833, 2021). A site's number counts its element's sites in the structure's order.", "The gradient at Pd is what is left of large parts that cancel. In our repeats of gradients over 0.3 × 10²¹ V/m² that passed our other checks, our DFT code's and VASP's sizes differed by over a quarter at 3 of 36 sites of Pd and 12 of 55 of Pt.", "At La1, La2, La3 and Pd, a coarser mesh of k-points may change the gradient by up to a quarter, or by 0.04 × 10²¹ V/m² where it is small."], "caution": "Some of these results are doubtful; see the notes after them.", "structure": {"cell": {"a": 7.748, "b": 12.718, "c": 4.862}, "sites": [["La", "2a", 0, 0, 0], ["La", "4g", 0.1461, 0.2892, 0], ["La", "4h", 0.1855, 0.5834, 0.5], ["Pd", "2c", 0, 0.5, 0], ["Ga", "4h", 0.0786, 0.8354, 0.5]], "relaxed_in": "r²SCAN", "starting_structure": "a calculated one from the Alexandria database"}, "values": {"sites": {"La1": {"Vzz_1e21_V_per_m2": 18.8, "asymmetry": 0.09, "isotope": "139La", "quadrupole_coupling_size_MHz": 93.4, "highest_NQR_line_MHz": 20.0}, "La2": {"Vzz_1e21_V_per_m2": 14.3, "asymmetry": 0.05, "isotope": "139La", "quadrupole_coupling_size_MHz": 71.5, "highest_NQR_line_MHz": 15.3}, "La3": {"Vzz_1e21_V_per_m2": 7.26, "asymmetry": 0.76, "isotope": "139La", "quadrupole_coupling_size_MHz": 36.1, "highest_NQR_line_MHz": 7.27}, "Pd": {"Vzz_1e21_V_per_m2": 9.22, "asymmetry": 0.81, "isotope": "105Pd", "quadrupole_coupling_size_MHz": 147, "highest_NQR_line_MHz": 40.2}, "Ga": {"Vzz_1e21_V_per_m2": 2.87, "asymmetry": 0.11, "Vzz_axis": "at 50° to its shortest bond (to La)", "isotope": "69Ga", "quadrupole_coupling_size_MHz": 11.8, "highest_NQR_line_MHz": 5.94}}}, "ground_state": {"method": "r²SCAN", "program": "our DFT code", "energy_above_hull_meV_per_atom": 44, "magnetic_order": "none"}, "notes_on_the_results": {"notes": ["Among the atoms of Ga, Vzz lies along 2 different directions.", "By Löwdin's projections, Ga's p orbital along the axis of Vzz holds 0.80 electrons, and the two across it 0.81 each on average. These counts move charge from anions to cations, so they compare only between sites with like neighbours, and to about 0.03 electron. In our tests an imbalance of under 0.2 electron followed the gradient poorly.", "Where the asymmetry is near 1, Vzz's sign and axis say little."]}, "run_times": {"this_property": ["Our DFT code, r²SCAN single point with electric field gradients, 2 runs (16 atoms): 21 s (180 k-points) and 26 s (400 k-points) on 16 vCPUs.", "Our DFT code, r²SCAN single point (16 atoms, 180 k-points): 42 s on 16 vCPUs (Intel Xeon).", "Together these used 24 vCPU-minutes."]}}